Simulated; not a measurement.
{"formula": "LaPaPt2Ge2", "space_group": "P-3m1", "property": "electric field gradients and quadrupole couplings", "method": {"name": "r²SCAN", "program": "dft", "known_error": "These runs use's own PAW data, which differ from the ground state's."}, "notes": ["The gradients are for atoms at rest. Vzz is the tensor's principal value of largest size. A coupling is the size of eQVzz/h, for the isotope's tabulated quadrupole moment Q (Stone, IAEA, INDC(NDS)-0833, 2021).", "Spin–orbit coupling is left out, which can move the gradients at and beside Pa and Pt. In our tests it moved some heavy elements' by next to nothing, and Bi's in Bi₂Se₃ by over half.", "We haven't compared a gradient at Pt with measurement, so the known error doesn't cover it.", "The remaining notes are on the crystal's structure and ground state.", "Few compounds of Pa have been made, so a missing competing phase is likelier than usual.", "DFT can miss strong correlation in the 5f bands of protactinium, so the real states at the Fermi level may be quite different."], "caution": "Some of these results are doubtful; see the notes after them.", "structure": {"cell": {"a": 4.325, "c": 8.012}, "sites": [["La", "1a", 0, 0, 0], ["Pa", "1b", 0, 0, 0.5], ["Pt", "2d", "1/3", "2/3", 0.2906], ["Ge", "2d", "1/3", "2/3", 0.7514]], "relaxed_in": "r²SCAN", "starting_structure": "a calculated one from the Alexandria database"}, "values": {"sites": {"La": {"Vzz_1e21_V_per_m2": -0.7, "asymmetry": 0.0, "isotope": "139La", "quadrupole_coupling_size_MHz": 3.5, "highest_NQR_line_MHz": 0.75}, "Pa": {"Vzz_1e21_V_per_m2": null}, "Pt": {"Vzz_1e21_V_per_m2": 43.4, "asymmetry": 0.0, "Vzz_axis": "along c"}, "Ge": {"Vzz_1e21_V_per_m2": -1.92, "asymmetry": 0.0, "isotope": "73Ge", "quadrupole_coupling_size_MHz": 9.1, "highest_NQR_line_MHz": 1.52}}}, "ground_state": {"method": "r²SCAN", "program": "dft", "energy_above_hull_meV_per_atom": 0, "magnetic_order": "none"}, "notes_on_the_results": {"notes": ["In 10²¹ V/m², Vzz comes out as −2.07 (asymmetry 0.00) at Pa. That isn't given as a value, since the f shell may be partly filled, and this calculation can't be relied on for which of its orbitals are filled.", "By Löwdin's projections in the DFT code, Pt's d orbitals hold 8.86 electrons, and dxy + dx²−y² − (dxz + dyz)/2 − dz² is −0.12, with z along the axis of Vzz. These counts move charge from anions to cations, so they compare only between sites with like neighbours, and to about 0.03 electron. A positive imbalance makes Vzz more positive, but uneven p orbitals, which aren't counted, often outweigh it.", "The gradient at Pt is what is left of large parts that cancel.", "At La and Ge, a coarser mesh of k-points may change the gradient by up to a quarter, or by 0.04 × 10²¹ V/m² where it is small."]}, "run_times": {"this_property": ["r²SCAN single point with electric field gradients (6 atoms, 3,630 k-points): 60 s on 4 vCPUs (Intel Xeon).", "r²SCAN single point with electric field gradients on a coarser k-mesh as a check (6 atoms, 1,800 k-points): 83 s on 4 vCPUs (Intel Xeon).", "r²SCAN single point (6 atoms, 882 k-points): 46 s on 4 vCPUs (Intel Xeon).", "Together these used 13 vCPU-minutes."]}}